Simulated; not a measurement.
{"formula": "Ni4RhCu7", "space_group": "P-1", "property": "orbital make-up of the electronic states", "method": {"name": "r²SCAN, with Löwdin's projections of the states", "program": "our DFT code", "known_error": "In our tests on 61 crystals, our DFT code and VASP agreed within 0.05 eV on a centre and 1 point on a share nine times in ten, but another choice of orbitals often changes a share by 10 to 60% of itself, and typically moves a centre by 0.1 eV, or by 0.3 for an early metal's d and 0.7 for a metal's p."}, "notes": ["Our DFT code projects the states on free atoms' orbitals, made orthogonal by Löwdin's method, and our own script averages over energy, so counts and shares are approximate.", "A shell's centre is the mean energy of the middle 80% of its filled states, over all its element's atoms, and its marks are the means around their 10% and 90% points. Its count includes its share of the bonds, so a formally empty shell has one too.", "Energies are from the Fermi level, and states are counted down to −12 eV. A shell may have gaps between its marks, so its centre is a mean and needn't be a level. Weight in a distant band can pull a mark far out, and the centre too.", "Densities of states are of both spins, and are converged to about 5%, except beside narrow peaks and in dips. Those at the Fermi level are averaged over about 0.1 eV, so beside a steep edge they take in its tail.", "The rest of the states lies in shells that aren't named, such as most elements' outer s, or in no orbital, as between the atoms. Most metals' empty p shells aren't projected on, so their neighbours' counts and shares take in part of that weight.", "The remaining notes are on the crystal's structure and ground state.", "r²SCAN can give a metal moments that are too large, or that the real one lacks, and can choose the wrong order."], "caution": "The crystal's structure or ground state is in some doubt; see the notes after the results.", "values": {"filled_shells": {"Ni 3d": {"electrons_per_atom": 8.9, "centre_eV": -1.67, "lower_mark_eV": -3.8, "upper_mark_eV": -0.4}, "Rh 4d": {"electrons_per_atom": 8.6, "centre_eV": -2.49, "lower_mark_eV": -5.0, "upper_mark_eV": -0.4}, "Cu 3d": {"electrons_per_atom": 9.8, "centre_eV": -2.91, "lower_mark_eV": -4.4, "upper_mark_eV": -1.3}}, "states_at_the_fermi_level_per_eV_per_atom": 0.69, "mean_states_per_eV_per_atom_in_ranges_from_the_fermi_level": {"−1.5 to 0 eV": 1.75, "−0.3 to 0 eV": 1.0, "0 to 0.3 eV": 0.59, "0 to 1.5 eV": 0.39}, "shares_at_the_fermi_level_percent": {"Ni 3d": 60, "Cu 3d": 15, "Rh 4d": 12, "the rest": 13}, "states_at_the_fermi_level_per_eV_per_atom_of_its_element": {"Ni 3d": 1.25, "Rh 4d": 1.03, "Cu 3d": 0.17}}, "structure": {"cell": {"a": 4.343, "b": 5.083, "c": 6.633, "alpha": 100.73, "beta": 108.47, "gamma": 89.9}, "sites": [["Ni", "2i", 0.0004, 0.8316, 0.3374], ["Ni", "2i", 0.5015, 0.4121, 0.6625], ["Rh", "1a", 0, 0, 0], ["Cu", "1c", 0, 0.5, 0], ["Cu", "2i", 0.0018, 0.3383, 0.3369], ["Cu", "2i", 0.4928, 0.9151, 0.6632], ["Cu", "2i", 0.4975, 0.2563, 0.9988]], "relaxed_in": "r²SCAN", "starting_structure": "a calculated one from the Alexandria database"}, "ground_state": {"method": "r²SCAN", "program": "our DFT code", "energy_above_hull_meV_per_atom": 60, "magnetic_order": "antiferromagnetic", "kind_of_order_is_decided_in_this_method": false}, "notes_on_the_results": {"notes": ["Within 1.5 eV of the Fermi level the density of states, per eV and atom and averaged over about 0.1 eV, is highest (2.22) at −1.05 eV. Within 1.5 eV of the Fermi level it is lowest (0.28) at +1.35 eV.", "The remaining notes are on the crystal's structure and ground state.", "The magnetic order is undecided, since the lowest states are too close to rank with confidence."]}, "run_times": {"this_property": ["Our DFT code, r²SCAN single point with density of states (24 atoms, 168 k-points, 1,170-point k-mesh for the density of states, spin-polarised): 7.5 min on 16 vCPUs (Intel Xeon)."]}}